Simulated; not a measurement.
{"formula": "AlVTe2O8", "space_group": "P2_1/c", "property": "relaxed structure and ground state", "method": {"name": "vdW-DF-cx", "program": "VASP 6.6.1", "in_general": "The crystal is relaxed with density functional theory in VASP, a plane-wave PAW code, using vdW-DF-cx, a nonlocal van der Waals functional, with spin. DFT starts from a learned potential's guess (PET-MAD or PET-OMat) where that lies near the starting structure, and from the starting structure too where the guess goes far. A few collinear magnetic orders are tried wherever a moment survives, and the relaxation keeps the starting symmetry unless such an order lowers it. All this is at 0 K, for perfectly ordered crystals, without zero-point energy, spin–orbit coupling or a Hubbard U. VASP gives the energies, forces and stresses, and our own optimiser moves the atoms and the cell, with the stress corrected for the finite cutoff."}, "structure": {"cell": {"a": 7.802, "b": 4.825, "c": 17.542, "beta": 113.18}, "sites": [["Al", "4e", 0.0118, 0.2415, 0.1761], ["V", "4e", 0.279, 0.2239, 0.4286], ["Te", "4e", 0.204, 0.6746, 0.067], ["Te", "4e", 0.34, 0.746, 0.7808], ["O", "4e", 0.0314, 0.0876, 0.5779], ["O", "4e", 0.0984, 0.0507, 0.9029], ["O", "4e", 0.1003, 0.558, 0.2512], ["O", "4e", 0.2239, 0.5706, 0.8621], ["O", "4e", 0.2368, 0.0643, 0.212], ["O", "4e", 0.3394, 0.1065, 0.5334], ["O", "4e", 0.3781, 0.5967, 0.1795], ["O", "4e", 0.4541, 0.1205, 0.9181]], "relaxed_in": "vdW-DF-cx", "starting_structure": "a measured one from the Crystallography Open Database", "before_relaxation": {"space_group": "P2_1/c", "cell": {"a": 7.935, "b": 4.841, "c": 17.697, "beta": 112.86}, "sites": [["Al", "4e", 0.0121, 0.2488, 0.1756], ["V", "4e", 0.2713, 0.2241, 0.4285], ["Te", "4e", 0.2065, 0.6642, 0.0697], ["Te", "4e", 0.3295, 0.7344, 0.7791], ["O", "4e", 0.0339, 0.0806, 0.5798], ["O", "4e", 0.0967, 0.0465, 0.9007], ["O", "4e", 0.0995, 0.5707, 0.2507], ["O", "4e", 0.2224, 0.5689, 0.8616], ["O", "4e", 0.2324, 0.0759, 0.2144], ["O", "4e", 0.3317, 0.1088, 0.534], ["O", "4e", 0.3723, 0.6117, 0.1797], ["O", "4e", 0.4444, 0.1263, 0.9202]]}}, "values": {"volume_Å3_per_atom": 12.65, "density_g_per_cm3": 5.05, "formation_energy_eV_per_atom": -1.91, "band_gap_eV": 2.52, "least_direct_gap_eV": 2.55, "magnetic_order": "none"}, "measured": ["Measured at 298 K: a = 7.935 Å, b = 4.841 Å, c = 17.697 Å and β = 112.86° (Bae et al., Inorganic Chemistry, 2016; COD 4344686). The relaxed volume is 3.1% smaller. In the measured cell, the relaxed fractional coordinates put every atom within 0.11 Å of its measured place. One Te atom's 3 nearest O in the measured crystal lie at a mean of 1.89 Å, and in the relaxed one the same atoms lie at a mean of 1.93 Å. Either the calculation or the measurement may be at fault, since published coordinates are often much less sure than the cell."], "notes_on_the_results": {"notes": ["Relaxed AlVTe₂O₈: space group P2_1/c, 48 atoms in the primitive cell, 12.65 Å³ per atom, 5.05 g/cm³", "Neighbours: Al has 6 O at 1.83 to 2.01 Å [AlO₆ octahedron, uneven bonds, angles 80 to 100°]. V has 4 O at 1.63 to 1.80 Å [VO₄ tetrahedron, uneven bonds]. Te1 has 3 O (1 at 1.91, 1 at 1.94 and 1 at 1.95 Å) [TeO₃ trigonal pyramid]. Te2 has 4 O at 1.89 to 2.14 Å. O1 and O5 have 1 Te at 1.89 to 1.91 Å and 1 Al at 1.83 to 1.97 Å (Te–O–Al 132 to 134°). O2 has 1 V at 1.69 Å and 1 Al at 1.93 Å (V–O–Al 139°). O3 has 2 Al at 1.96 and 2.01 Å and 1 Te at 1.97 Å. O4 has 1 V at 1.78 Å, 1 Al at 1.92 Å and 1 Te at 2.14 Å. O6 has 1 V at 1.80 Å and 1 Te at 1.95 Å (V–O–Te 125°). O7 has 2 Te at 1.94 and 2.06 Å (122° apart). O8 has 1 V at 1.63 Å. The shortest Al–V distance is 3.26 Å and Al–Al 3.60 Å.", "The strongest bonds, judged by their lengths, form layers, and the shortest contact between those is Te–O at 2.62 Å.", "Formation energy: −1.910 eV per atom, from fcc Al (space group Fm-3m), bcc V (space group Im-3m), trigonal Te (space group P3_121) and O₂ molecules.", "Magnetism: no moments survive from a start with parallel spins.", "Band gap (vdW-DF-cx): 2.52 eV, indirect, from a point near k = (0.03, 0.29, 0.05) to the zone-boundary point k = (0.5, 0, 0). The least direct gap is 2.55 eV, at a point near k = (0.44, 0, −0.59). Here k is in the reciprocal axes of the conventional cell."]}, "run_times": {"this_calculation": ["The learned potential PET-OMat, first guess at the structure, which DFT may not use (48 atoms): 19 s on 4 vCPUs (AMD EPYC).", "VASP, vdW-DF-cx single point (48 atoms, 8 k-points, spin-polarised, light settings): 5.5 min on 32 vCPUs (Intel Xeon).", "The learned potential PET-OMat, finite-difference Hessian to precondition DFT's relaxation, 2 runs (48 atoms): 13 to 15 s each on 4 vCPUs (Intel Xeon).", "VASP, vdW-DF-cx relaxation, 2 runs (48 atoms): 17 min (36 k-points, 3 steps) and 18 min (8 k-points, 8 steps) on 32 vCPUs (Intel Xeon).", "VASP, vdW-DF-cx single point with band energies (48 atoms, 18 k-points, bands at 127 k-points): 29 min on 32 vCPUs (Intel Xeon).", "Together these used 37 vCPU-hours."]}}